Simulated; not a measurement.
{"formula": "V2RuN", "space_group": "R3m", "property": "plasma frequency and Fermi velocity", "method": {"name": "r²SCAN", "program": "The DFT code and BoltzTraP2 26.3.1", "known_error": "In our tests on 28 metals, its plasma frequencies missed the measured ones by 13% in the median and were mostly too high, most of all in the magnets Fe and FeSn, at 1.7 and 2.6 times the measured."}, "notes": ["BoltzTraP2 interpolated the bands from 515 irreducible k-points. The sums over the Fermi surface are at 300 K, without spin–orbit coupling. The plasma frequency is Drude's, unscreened. All electrons are taken to have one mean free path λ, which isn't calculated. Correlations that make electrons heavier are left out."], "values": {"plasma_frequency_eV": 4.06, "rms_fermi_velocity_1e5_m_per_s": 3.74, "resistivity_times_mean_free_path_1e-16_ohm_m2": 12.2, "lowest_plasma_frequency_eV": 3.64, "highest_plasma_frequency_eV": 4.26, "resistivity_times_mean_free_path_along_best_axis_1e-16_ohm_m2": 11.6, "resistivity_times_mean_free_path_along_worst_axis_1e-16_ohm_m2": 13.7}, "structure": {"cell": {"a": 2.823, "c": 19.308}, "sites": [["V", "3a", 0, 0, 0], ["V", "3a", 0, 0, 0.2166], ["Ru", "3a", 0, 0, 0.4392], ["N", "3a", 0, 0, 0.6078]], "relaxed_in": "r²SCAN", "starting_structure": "a calculated one from the Alexandria database"}, "ground_state": {"method": "r²SCAN", "program": "dft", "energy_above_hull_meV_per_atom": 58, "magnetic_order": "none"}, "notes_on_the_results": {"notes": ["The plasma frequency is 4.26 eV in the ab plane and 3.64 along c, with a root mean square of 4.06. On their own k-mesh, these sums have 0.50 states per eV and atom at the Fermi level.", "The resistivity times λ is 11.6 × 10⁻¹⁶ Ω m² in the ab plane and 13.7 along c, with a harmonic mean of 12.2."]}, "run_times": {"this_property": ["r²SCAN single point with band energies, 3 runs (4 atoms, 968 k-points): from 11 s (bands at 198 k-points) to 17 s (bands at 515 k-points) on 4 vCPUs (AMD EPYC), summing to 44 s.", "BoltzTraP2, band interpolation and Boltzmann transport, 2 runs (4 atoms, 5 bands): 6 s (198 irreducible k-points) and 7 s (515 irreducible k-points) on 4 vCPUs (Intel Xeon).", "Together these used 3.8 vCPU-minutes."]}}